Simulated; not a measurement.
{"formula": "FeAl2TeO8", "space_group": "Cmmm", "property": "orbital make-up of the electronic states", "method": {"name": "r²SCAN+U (U = 2.5 eV on Fe), with Löwdin's projections of the states", "program": "our DFT code", "known_error": "In our tests on eleven compounds of Cr to Ni, VASP's U, which acts on other orbitals than our DFT code's, gave the d states 1 to 9 points more of the valence edge, in one made the lowest empty state another band's, and moved the d states' centre up by up to 0.4 eV and the anion's p down by up to 0.6 in the five where those were compared, while another choice of orbitals often changes a share by 10 to 60% of itself."}, "notes": ["Our DFT code projects the states on free atoms' orbitals, made orthogonal by Löwdin's method, and our own script averages over energy, so counts and shares are approximate.", "A shell's centre is the mean energy of the middle 80% of its filled states, over all its element's atoms, and its marks are the means around their 10% and 90% points. Its count includes its share of the bonds, so a formally empty shell has one too.", "What a shell has below the lowest energy that is counted, as in the 2s bands of N, O and F, is left out, so its count can be short.", "Energies are from the valence-band top, and states are counted down to −12 eV, or −17 for Te 5s. A shell may have gaps between its marks, so its centre is a mean and needn't be a level. Weight in a distant band can pull a mark far out, and the centre too.", "The U lowers the filled states of the shell that it acts on and raises the empty ones, so these figures depend on its size.", "The shares of the highest filled and the lowest empty state are means over any states that are degenerate with them. Those within 0.3 eV can differ, since a flatter band nearby can outweigh that state.", "The rest of the states lies in shells that aren't named, such as most elements' outer s, or in no orbital, as between the atoms. Most metals' empty p shells aren't projected on, so their neighbours' counts and shares take in part of that weight.", "These states are calculated without spin–orbit coupling, which would split Te 5p.", "The remaining notes are on the crystal's structure and ground state.", "In our tests on oxides, the gap in r²SCAN with a U missed measured ones by 0.5 eV on average, and was about as often too wide as too narrow.", "r²SCAN+U can choose the wrong magnetic order, or give one to a crystal that really has none."], "caution": "The crystal's structure or ground state is in some doubt; see the notes after the results.", "structure": {"cell": {"a": 6.142, "b": 6.376, "c": 5.813}, "sites": [["Fe", "2a", 0, 0, 0], ["Al", "4l", 0, 0.5, 0.2406], ["Te", "2d", 0, 0, 0.5], ["O", "4g", 0.3005, 0, 0], ["O", "4h", 0.3105, 0, 0.5], ["O", "8n", 0, 0.1952, 0.2476]], "relaxed_in": "r²SCAN+U (U = 2.5 eV on Fe)", "starting_structure": "a calculated one from the Alexandria database"}, "values": {"filled_shells": {"Fe 3d": {"electrons_per_atom": 5.9, "centre_eV": -4.16, "lower_mark_eV": -6.6, "upper_mark_eV": -1.5}, "Al 3p": {"electrons_per_atom": 0.6, "centre_eV": -4.66, "lower_mark_eV": -7.5, "upper_mark_eV": -2.2}, "Te 5s": {"electrons_per_atom": 0.7, "centre_eV": -10.55, "lower_mark_eV": -11.1, "upper_mark_eV": -7.1}, "Te 5p": {"electrons_per_atom": 1.3, "centre_eV": -6.54, "lower_mark_eV": -7.8, "upper_mark_eV": -3.9}, "O 2p": {"electrons_per_atom": 5.0, "centre_eV": -3.41, "lower_mark_eV": -6.8, "upper_mark_eV": -1.1}}, "shares_within_0.3_eV_of_the_valence_band_top_percent": {"O 2p": 97, "Fe 3d": 1, "the rest": 1}, "shares_within_0.3_eV_of_the_conduction_band_bottom_percent": {"Fe 3d": 53, "O 2p": 37, "Te 5p": 1, "Al 3p": 1, "the rest": 7}, "shares_of_the_highest_filled_state_percent": {"O 2p": 99, "Fe 3d": 1}, "shares_of_the_lowest_empty_state_percent": {"Fe 3d": 55, "O 2p": 33, "Te 5p": 3, "Al 3p": 1, "the rest": 8}}, "ground_state": {"method": "r²SCAN+U", "program": "our DFT code", "energy_above_hull_meV_per_atom": 90, "magnetic_order": "antiferromagnetic"}, "notes_on_the_results": {"notes": ["The remaining notes are on the crystal's structure and ground state.", "The electrons with a U may settle in several states, and this is the lowest that a search found in this cell."]}, "run_times": {"this_property": ["Our DFT code, r²SCAN+U single point with density of states (24 atoms, 96 k-points, 832-point k-mesh for the density of states, spin-polarised): 50 s on 16 vCPUs (AMD EPYC)."]}}